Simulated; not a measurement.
{"formula": "CrRh6Ir", "space_group": "P4/mmm", "property": "plasma frequency and Fermi velocity", "method": {"name": "r²SCAN", "program": "The DFT code and BoltzTraP2 26.3.1", "known_error": "In our tests on 28 metals, its plasma frequencies missed the measured ones by 13% in the median and were mostly too high, most of all in the magnets Fe and FeSn, at 1.7 and 2.6 times the measured."}, "notes": ["BoltzTraP2 interpolated the bands from 15950 irreducible k-points. The sums over the Fermi surface are at 300 K, without spin–orbit coupling, averaged over magnetic domains. The plasma frequency is Drude's, unscreened. All electrons are taken to have one mean free path λ, which isn't calculated. Correlations that make electrons heavier are left out.", "These are the figures of the magnetic order that is given, and can change much with that order.", "The remaining notes are on the crystal's structure and ground state.", "r²SCAN puts the magnetic metals Cr, Fe and Co too low in energy beside many of their compounds, so one that has been made can seem unstable, most of all where that element is among its competing phases.", "r²SCAN can give a metal moments that are too large, or that the real one lacks, and can choose the wrong order."], "values": {"plasma_frequency_eV": 5.12, "rms_fermi_velocity_1e5_m_per_s": 3.88, "resistivity_times_mean_free_path_1e-16_ohm_m2": 8.06, "lowest_plasma_frequency_eV": 4.81, "highest_plasma_frequency_eV": 5.27, "resistivity_times_mean_free_path_along_best_axis_1e-16_ohm_m2": 7.88, "resistivity_times_mean_free_path_along_worst_axis_1e-16_ohm_m2": 8.45}, "structure": {"cell": {"a": 5.369, "c": 3.808}, "sites": [["Cr", "1a", 0, 0, 0], ["Rh", "2f", 0, 0.5, 0], ["Rh", "4k", 0.2501, 0.2501, 0.5], ["Ir", "1c", 0.5, 0.5, 0]], "relaxed_in": "r²SCAN", "starting_structure": "a calculated one from the Alexandria database"}, "ground_state": {"method": "r²SCAN", "program": "dft", "energy_above_hull_meV_per_atom": 24, "magnetic_order": "antiferromagnetic"}, "notes_on_the_results": {"notes": ["The plasma frequency is 5.27 eV in the ab plane and 4.81 along c, with a root mean square of 5.12. On their own k-mesh, these sums have 0.91 states per eV and atom at the Fermi level.", "The resistivity times λ is 7.88 × 10⁻¹⁶ Ω m² in the ab plane and 8.45 along c, with a harmonic mean of 8.06."]}, "run_times": {"this_property": ["r²SCAN single point with band energies, 111 runs (16 atoms, 420 k-points, spin-polarised): from 36 s (bands at 70 k-points) to 2.8 min (bands at 286 k-points) on 16 vCPUs, summing to 2.1 h.", "BoltzTraP2, band interpolation and Boltzmann transport, 5 runs (16 atoms): from 7 s (36 bands, 70 irreducible k-points) to 73 s (40 bands, 2,862 irreducible k-points) on 4 vCPUs (AMD EPYC), summing to 2.0 min.", "BoltzTraP2, band interpolation and Boltzmann transport, 2 runs (16 atoms, 40 bands): 4.2 min (7,722 irreducible k-points) and 18 min (15,950 irreducible k-points) on 32 vCPUs (Intel Xeon).", "Together these used 45 vCPU-hours."]}}